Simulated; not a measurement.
{"formula": "TmRh4B4", "space_group": "Ccce", "property": "electric field gradients and quadrupole couplings", "method": {"name": "r²SCAN", "program": "our DFT code", "known_error": "In our tests on 74 crystals, 83 quadrupole couplings of various elements lay typically 10% from the measured ones, and within 25% four times in five, though small ones can be far off."}, "notes": ["The gradients are for atoms at rest. Vzz is the tensor's principal value of largest size. A coupling is the size of eQVzz/h, for the isotope's tabulated quadrupole moment Q (Stone, IAEA, INDC(NDS)-0833, 2021). A site's number counts its element's sites in the structure's order.", "In our tests on five metals of lanthanides with 4f in the core, each relaxed in both codes, our DFT code's and VASP's gradients at atoms other than the lanthanide and Pt differed by up to a quarter, and small ones and their asymmetries by more.", "Any hyperfine field from the 4f moments of Tm is left out.", "The remaining notes are on the crystal's structure and ground state.", "Tm is calculated as trivalent, with its 4f electrons held in the core, so their moment and levels are left out. Its PAW file is pslibrary's, regenerated with an added f projector that was set by agreement with VASP."], "caution": "Some of these results are doubtful; see the notes after them.", "structure": {"origin_choice": 2, "cell": {"a": 7.456, "b": 22.235, "c": 7.468}, "sites": [["Tm", "4a", 0, 0.25, 0.25], ["Tm", "8f", 0, 0.5827, 0.25], ["Rh", "16i", 0.1165, 0.0414, 0.0948], ["Rh", "16i", 0.1483, 0.2064, 0.6286], ["Rh", "16i", 0.1534, 0.1244, 0.3659], ["B", "16i", 0.1386, 0.1397, 0.0803], ["B", "16i", 0.1461, 0.1973, 0.917], ["B", "16i", 0.1689, 0.0288, 0.3885]], "relaxed_in": "r²SCAN", "starting_structure": "a calculated one from the Materials Project"}, "values": {"sites": {"Tm1": {"Vzz_1e21_V_per_m2": null}, "Tm2": {"Vzz_1e21_V_per_m2": null}, "Rh1": {"Vzz_1e21_V_per_m2": -1.02, "asymmetry": 0.79}, "Rh2": {"Vzz_1e21_V_per_m2": -2.26, "asymmetry": 0.36}, "Rh3": {"Vzz_1e21_V_per_m2": 1.48, "asymmetry": 0.24}, "B1": {"Vzz_1e21_V_per_m2": -0.49, "asymmetry": 0.42, "Vzz_axis": "towards a neighbouring B", "isotope": "11B", "quadrupole_coupling_size_MHz": 0.484, "highest_NQR_line_MHz": 0.249}, "B2": {"Vzz_1e21_V_per_m2": -0.48, "asymmetry": 0.31, "Vzz_axis": "at 13° to its shortest bond (to B)", "isotope": "11B", "quadrupole_coupling_size_MHz": 0.473, "highest_NQR_line_MHz": 0.241}, "B3": {"Vzz_1e21_V_per_m2": -0.44, "asymmetry": 0.68, "Vzz_axis": "towards a neighbouring B", "isotope": "11B", "quadrupole_coupling_size_MHz": 0.433, "highest_NQR_line_MHz": 0.233}}}, "ground_state": {"method": "r²SCAN", "program": "our DFT code", "energy_above_hull_meV_per_atom": 15, "magnetic_order_without_4f_moments": "none"}, "notes_on_the_results": {"notes": ["In 10²¹ V/m², Vzz comes out as −12.4 (asymmetry 0.31) at Tm1 and −10.9 (asymmetry 0.16) at Tm2. That isn't given as a value, since the 4f electrons are frozen as a round shell, which leaves out their own gradient.", "By Löwdin's projections, B1's p orbital along the axis of Vzz holds 0.87 electrons, and the two across it 0.84 each on average; B2's p orbital along the axis of Vzz holds 0.88 electrons, and the two across it 0.85 each on average; B3's p orbital along the axis of Vzz holds 0.87 electrons, and the two across it 0.85 each on average. These counts move charge from anions to cations, so they compare only between sites with like neighbours, and to about 0.03 electron. In our tests an imbalance of under 0.2 electron followed the gradient poorly.", "At Rh1, Rh2 and Rh3, a coarser mesh of k-points may change the gradient by up to a quarter, or by 0.04 × 10²¹ V/m² where it is small."]}, "run_times": {"this_property": ["Our DFT code, r²SCAN single point with electric field gradients, 2 runs (54 atoms): 62 s (100 k-points) and 82 s (200 k-points) on 16 vCPUs (Intel Xeon).", "Our DFT code, r²SCAN single point (54 atoms, 200 k-points): 2.8 min on 16 vCPUs (Intel Xeon).", "Together these used 83 vCPU-minutes."]}}